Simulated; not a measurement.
{"formula": "C20H6F12O12S4", "space_group": "P-1", "property": "effective masses", "method": {"name": "r²SCAN+rVV10 without spin–orbit coupling or phonons, as the bare bands' conductivity masses, averaged over each edge's carriers at 300 K", "program": "The DFT code and BoltzTraP2 26.3.1"}, "notes": ["A carrier's mass is the harmonic mean over directions.", "The distance to the next band is the least at one k-point, among the states within 0.1 eV of the edge.", "A density-of-states mass gives the effective density of states at 300 K, and can lie under the conductivity mass where a band isn't parabolic.", "Values are capped at 50 mₑ. A heavier mass is only rough, and the interpolation's noise can make it far too light.", "Coordinates of k are in the reciprocal axes of the conventional cell.", "The remaining notes are on the crystal's structure and ground state.", "In a crystal of molecules, the gap in r²SCAN+rVV10 was typically 35 to 45% narrower than by G₀W₀ in our tests."], "values": {"electron_mass_mₑ": 15, "electron_masses_by_direction_mₑ": {"at 9° from a": 7.4, "at 16° from the normal to the ac plane": 16, "normal to the ab plane": "over 50"}, "electron_density_of_states_mass_mₑ": 7.1, "effective_density_of_conduction_states_at_300_K_per_cm3": 4.7e+20, "conduction_bottom_at": "zone-boundary point k = (0.5, −0.5, 0)", "distance_to_the_next_conduction_band_eV": 0.77, "hole_mass_mₑ": 11, "hole_masses_by_direction_mₑ": {"along a": 3.7, "at 6° from c": "over 50", "at 2° from the normal to the ac plane": "over 50"}, "hole_density_of_states_mass_mₑ": 8.5, "effective_density_of_valence_states_at_300_K_per_cm3": 6.2e+20, "valence_top_at": "zone-boundary point k = (0.5, −0.5, 0)", "distance_to_the_next_valence_band_eV": 0.68}, "structure": {"cell": {"a": 4.87, "b": 9.333, "c": 13.952, "alpha": 102.05, "beta": 95.52, "gamma": 98.2}, "sites": [["C", "2i", 0.0025, 0.2139, 0.1453], ["C", "2i", 0.0939, 0.9564, 0.0166], ["C", "2i", 0.1059, 0.2237, 0.4435], ["C", "2i", 0.144, 0.8256, 0.9525], ["C", "2i", 0.1766, 0.1275, 0.1781], ["C", "2i", 0.2347, 0.9974, 0.1147], ["C", "2i", 0.3241, 0.5681, 0.3154], ["C", "2i", 0.3365, 0.7432, 0.9854], ["C", "2i", 0.4279, 0.9134, 0.1453], ["C", "2i", 0.4795, 0.7888, 0.0804], ["H", "2i", 0.3799, 0.6452, 0.9366], ["H", "2i", 0.3675, 0.2741, 0.8956], ["H", "2i", 0.4572, 0.0537, 0.7811], ["O", "2i", 0.0226, 0.0354, 0.6907], ["O", "2i", 0.0452, 0.6586, 0.7903], ["O", "2i", 0.1098, 0.4067, 0.8036], ["O", "2i", 0.2718, 0.4796, 0.1177], ["O", "2i", 0.3134, 0.17, 0.2746], ["O", "2i", 0.4607, 0.0389, 0.4014], ["S", "2i", 0.0987, 0.501, 0.1943], ["S", "2i", 0.2164, 0.0732, 0.3532], ["F", "2i", 0.0227, 0.167, 0.5172], ["F", "2i", 0.0997, 0.7225, 0.5986], ["F", "2i", 0.1637, 0.568, 0.3873], ["F", "2i", 0.3235, 0.3324, 0.4777], ["F", "2i", 0.4495, 0.7052, 0.32], ["F", "2i", 0.4874, 0.519, 0.6757]], "relaxed_in": "r²SCAN+rVV10", "starting_structure": "a measured one from the Crystallography Open Database"}, "ground_state": {"method": "r²SCAN+rVV10", "program": "dft", "energy_above_hull_meV_per_atom": 288, "magnetic_order": "none"}, "notes_on_the_results": {"notes": ["Electrons, whose edge lies at the zone-boundary point k = (0.5, −0.5, 0): 7.44 mₑ at 9° from a, 16.2 at 16° from the normal to the ac plane and 230 normal to the ab plane, with a harmonic mean of 15.0. Their density-of-states mass, with all bands and valleys, is 7.07 mₑ. At the edge's own wavevector, the next band lies 0.83 eV higher. Among the states within 0.1 eV of the edge, that vertical distance falls to about 0.77 eV.", "Holes, whose edge lies at the zone-boundary point k = (0.5, −0.5, 0): 3.69 mₑ along a, 1400 at 6° from c and 7600 at 2° from the normal to the ac plane, with a harmonic mean of 11.0. Their density-of-states mass, with all bands and valleys, is 8.46 mₑ. At the edge's own wavevector, the next band lies 0.74 eV lower. Among the states within 0.1 eV of the edge, that vertical distance falls to about 0.68 eV."], "on_the_method": {"known_error": "We have no test on crystals of molecules or on bands as narrow as its electrons' and holes', whose masses depend strongly on the functional, and whose real carriers often hop as small polarons."}}, "run_times": {"this_property": ["r²SCAN+rVV10 single point with band energies, 4 runs (54 atoms, 20 k-points): from 52 s (bands at 58 k-points) to 1.8 min (bands at 320 k-points) on 16 vCPUs (Intel Xeon), summing to 5.5 min.", "BoltzTraP2, band interpolation and Boltzmann transport (54 atoms, 2 bands, 168 irreducible k-points): 2 s on 4 vCPUs (Intel Xeon).", "Together these used 89 vCPU-minutes."]}}